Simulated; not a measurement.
{"step": "cyclo[C(CCH2)CHCHCHCH]* → cyclo[C(C)CHCHCHCH]* + CH2*", "face": "δ-Ni₂Si(100)", "about": "Part of a network of reactions for the thermal atomic layer deposition of Ni2Si on itself. The slab was cut from the crystal at rev-vdW-DF2's lattice (a = 5.016, b = 3.715, c = 7.040 Å), and is 6.9 Å thick, with its lowest 44% of atoms held and Ni outermost. In rev-vdW-DF2 it had the lowest surface energy, by only 1 to 3%, of 57 endings of 9 low-index faces that aren't polar, each in its smallest cell, at chemical potentials midway between those of the film's equilibria with its two neighbouring solids. In rev-vdW-DF2's tests of this slab with Cl, CO and an adatom, a finer k-mesh than the energies' moved an energy of adsorption by up to 0.007 eV (0.5%), a wider cell (where the site was the same) by 0.009 eV (0.7%), and more held layers by 0.07 eV (5.0%), where the percentages are of those energies' mean size. The film is taken to be this form of the crystal, though it may grow in another, or be amorphous.", "method": "Plane-wave PAW DFT in our DFT code. rev-vdW-DF2 made the structures and vibrations, from starts that learned potentials proposed, and r²SCAN+rVV10, optB88-vdW and RPBE are single points on those structures. optB88-vdW is close kin to rev-vdW-DF2, so their agreement shows little, and RPBE has no dispersion, so it binds large fragments too weakly. A star marks what is adsorbed. Each fragment is alone in its cell on a clean face, where a film that grows is crowded and rough. Energies are electronic, with no zero-point energy unless they say so. The slab is Ni48Si24, with its lowest 32 atoms held, in a cell of 1.05 nm² by 22.5 Å, with a dipole correction. Its k-mesh is 2×2 shifted for structures and 3×3 for energies, which are extrapolated from a Gaussian smearing of 0.2 eV. Each energy had a search for lower electronic states. rev-vdW-DF2's also tested for a magnet, and the other methods have spin only where it found one. Wavenumbers are with the slab held still, so by the reduced mass the stretch of a bond to one of its atoms is too low, by up to about half where that atom is much the lighter. Reactants and products are each at their lowest found, and apart, from runs that aren't among those timed here. Free molecules and solids were relaxed in rev-vdW-DF2 too, in cells and meshes of their own, and each method has one cutoff for them and the slab. Atoms count as bonded within 1.22 times the sum of their covalent radii plus 0.1 Å, and hollows of different stacking aren't told apart.", "search": "The learned potential PET-MAD began 18 scans and 40 guesses with the bonds half made, and refined the lowest, which it also tried at 24 other places. Another learned potential climbed from 32 copies of the lowest tops. DFT tried 3 of the lowest paths, and a lower one may exist. Moves between sites and conformers are taken to be faster than the step. One calculator jumped between all these structures, which is the likely cause of any warning on its trajectory's energy.", "known_errors": ["Against 15 barriers of small molecules on Ru, Rh, Ir and NiAl, derived from measurements (three are those of functionals that match molecular beams, one of them RPBE), the mean absolute error was 0.41 eV (46% of the mean size) in rev-vdW-DF2, 0.50 (55%) in r²SCAN+rVV10, 0.35 (39%) in optB88-vdW and 0.16 (18%) in RPBE. On average rev-vdW-DF2 put the 7 from the gas 0.56 eV (77%) too low, the 5 splittings on the surface 0.29 eV (31%) too low and the 3 recombinations 0.28 eV (22%) too high. In rev-vdW-DF2, 29 differences between them of over 0.2 eV (0.87 on average) were 58% off, and 86% had the right sign. So rev-vdW-DF2 missed our pass mark (0.2 eV and 25%, with differences under 50% off and 85% right in sign). RPBE met it. Trends between faces are barely tested. No measured case had a halogen, a precursor or a large ligand, or was on Mo or a silicide.", "A random 162 steps were searched again on PET-MAD alone, about three times as hard and from another seed. In rev-vdW-DF2 its top was over 0.1 eV lower (about 14% of a typical barrier) in 24, and that much higher in 11. Only 10 of the lower ones were converged saddles that lead to the products, and those were at most 0.5 eV lower.", "As a test of the program alone, VASP made r²SCAN+rVV10 single points on the same structures for 1099 steps of smaller fragments without spin. Its barriers differed from our DFT code's by a mean 0.004 eV (0.6% of their mean size), and by at most 0.03."], "outcome": "The top is a saddle that was converged on DFT's forces, with a negative curvature along its mode. DFT relaxations from its two sides gave the structures before and after it. Those could stop at 0.05 eV/Å, so either may be a shelf and no true minimum.", "top_above_the_reactants_eV": {"rev-vdW-DF2": 1.28, "r²SCAN+rVV10": 1.24, "optB88-vdW": 1.33, "RPBE": 1.41, "range": "0.17 eV, 13% of their mean size (0.09 eV without RPBE)"}, "top_above_the_free_molecule_eV": {"rev-vdW-DF2": -1.71, "r²SCAN+rVV10": -2.1, "optB88-vdW": -1.47, "RPBE": 0.05, "range": "2.15 eV, 161% of their mean size (0.63 eV without RPBE)", "signs": "differ, but only by RPBE's"}, "reaction_energy_eV": {"rev-vdW-DF2": 0.8, "r²SCAN+rVV10": 0.7, "optB88-vdW": 0.8, "RPBE": 0.77, "range": "0.10 eV, 13% of their mean size (0.10 eV without RPBE)", "signs": "agree"}, "rates": {"about": "By transition-state theory, at kT/h over the highest in free energy of the top and the two sides, with no tunnelling, diffusion or count of equivalent paths. Where two fragments meet, a constant is per site, and is to be multiplied by both coverages. The adsorbate's atoms vibrate harmonically on a rigid slab, with imaginary modes and those under 50 cm⁻¹ raised to that, which understates the entropy of what is loosely bound.", "°C": [200, 300, 400], "forward": {"rev-vdW-DF2_zero_point_change_to_the_top_eV": -0.05, "rev-vdW-DF2_prefactor_over_the_top_at_300_°C_per_s": "3.7e+12", "log10_rate_constant_per_s": {"rev-vdW-DF2": [-0.6, 1.8, 3.4], "r²SCAN+rVV10": [-0.1, 2.1, 3.7], "optB88-vdW": [-1.1, 1.3, 3.0], "RPBE": [-1.9, 0.7, 2.5], "range": [1.8, 1.4, 1.2], "range_without_RPBE": [1.0, 0.8, 0.7]}}, "backward": {"rev-vdW-DF2_zero_point_change_to_the_top_eV": 0.01, "rev-vdW-DF2_prefactor_over_the_top_at_300_°C_per_s": "5.6e+12", "log10_rate_constant_per_s": {"rev-vdW-DF2": [7.5, 8.4, 9.1], "r²SCAN+rVV10": [6.9, 8.0, 8.7], "optB88-vdW": [7.1, 8.1, 8.8], "RPBE": [5.9, 7.1, 8.0], "range": [1.6, 1.3, 1.1], "range_without_RPBE": [0.6, 0.4, 0.4]}}, "from_the_gas": {"about": "Of an ideal gas that is trapped at every collision, and then either leaves or takes this step, on 15 sites a nm².", "collisions_per_site_and_s_at_10_Pa": [8500.0, 7700.0, 7100.0], "log10_chance_per_collision": {"rev-vdW-DF2": [0.0, 0.0, 0.0], "r²SCAN+rVV10": [0.0, 0.0, 0.0], "optB88-vdW": [0.0, 0.0, 0.0], "RPBE": [-7.1, -6.9, -6.8], "range": [7.1, 6.9, 6.8], "range_without_RPBE": [0.0, 0.0, 0.0]}}}, "in_rev-vdW-DF2": {"apart": {"cyclo[C(CCH2)CHCHCHCH]*": "C to 1 Ni (×5); C to 2 Ni", "CH2*": "C to 1 Ni and 1 Si", "cyclo[C(C)CHCHCHCH]*": "C to 2 Ni and 1 Si; C to 1 Si; C to 1 Ni (×4)"}, "along_the_path": {"before": {"eV_against_the_top_on_the_structures_mesh": -1.19, "parting_C1–C4_Å": 1.41, "bonded": "C to 1 Ni (×5); C to 2 Ni"}, "top": {"eV_against_the_top_on_the_structures_mesh": 0.0, "parting_C1–C4_Å": 2.07, "bonded": "C to 1 Ni and 1 Si; C to 2 Ni and 1 Si; C to 1 Ni (×4)"}, "after": {"eV_against_the_top_on_the_structures_mesh": -0.37, "parting_C1–C4_Å": 2.9, "bonded": "C to 1 Ni and 1 Si; C to 2 Ni and 1 Si; C to 1 Ni (×4)"}}, "at_the_top": {"bonds_to_the_slab_Å": {"C1–Si(s)": [1.96], "C1–Ni(s)": [1.99], "C4–Ni(s)": [1.91, 1.93], "C4–Si(s)": [2.27], "C6–Ni(s)": [2.06], "C8–Ni(s)": [2.31], "C10–Ni(s)": [2.06], "C12–Ni(s)": [2.08]}, "own_bonds_Å": {"C4–C5": 1.41, "C5–C6": 1.48, "C6–C8": 1.42, "C8–C10": 1.45, "C5–C12": 1.47, "C10–C12": 1.42}, "bader_charge_e": -1.33, "bader_charges_e": {"C1": -0.73, "C4": -0.47, "C5": -0.07, "C6": -0.12, "C8": -0.08, "C10": -0.11, "C12": -0.11}, "work_function_eV": {"clean": 4.95, "with_it": 4.36}, "d_band_centre_of_the_bonded_atoms_when_clean_eV": -1.48, "largest_move_of_a_slab_atom_Å": 0.41, "wavenumbers_cm-1": "308i 91 154 229 248 272 291 332 406 487 553 561 603 669 718 727 738 778 790 846 861 881 915 991 1019 1048 1131 1240 1289 1317 1330 1371 1387 3007 3104 3112 3115 3125 3135", "structure_Å": "C1 0.00 0.00 1.05; H2 0.82 -0.37 1.66; H3 -0.74 0.57 1.63; C4 -0.87 -1.87 0.93; C5 0.02 -2.80 1.50; C6 1.49 -2.74 1.61; H7 2.06 -1.84 1.84; C8 1.95 -4.05 1.90; H9 2.98 -4.32 2.14; C10 0.81 -4.94 2.08; H11 0.87 -5.91 2.56; C12 -0.37 -4.18 1.84; H13 -1.39 -4.47 2.09; Si(s) 0.80 0.96 -0.46; Ni(s) -0.77 -0.76 -0.62; Si(s) -0.20 -2.93 -0.96; Ni(s) -2.51 -2.39 0.07; Ni(s) 2.04 -3.33 -0.29; Ni(s) 0.23 -5.19 0.12"}}, "notes": ["No barrier was sought between the gas and its adsorbed state."], "run_times": ["a search for a fragment's poses with the learned potential PET-MAD (85 atoms): 579 s on 16 vCPUs (AMD EPYC).", "a search for a step's saddles with the learned potential PET-MAD (85 atoms): 817 s on 16 vCPUs (AMD EPYC).", "rev-vdW-DF2 search for a saddle and its ends in our DFT code, with the learned potential PET-MAD choosing the steps, 2 runs (85 atoms): 843 to 1,197 s each on 16 vCPUs (Intel Xeon).", "rev-vdW-DF2 relaxation of a slab in our DFT code (72 atoms): 23 s on 16 vCPUs (AMD EPYC).", "rev-vdW-DF2 single point on a slab in our DFT code, with a search for lower electronic states, 3 runs (72 to 85 atoms): 21 to 535 s each on 16 vCPUs (AMD EPYC, Intel Xeon).", "r²SCAN+rVV10 single point on a slab in our DFT code, with a search for lower electronic states, 2 runs (72 to 85 atoms): 89 to 110 s each on 16 vCPUs (AMD EPYC).", "optB88-vdW single point on a slab in our DFT code, with a search for lower electronic states, 2 runs (72 to 85 atoms): 32 to 90 s each on 16 vCPUs (AMD EPYC, Intel Xeon).", "RPBE single point on a slab in our DFT code, with a search for lower electronic states, 2 runs (72 to 85 atoms): 26 to 118 s each on 16 vCPUs (AMD EPYC, Intel Xeon).", "searches for saddles and their ends with a learned potential, and not DFT (85 atoms): 22 s on one shared H100.", "rev-vdW-DF2 force constants of an adsorbate by finite differences in our DFT code, 3 runs (85 atoms): 365 to 1,191 s each on 16 vCPUs (AMD EPYC, Intel Xeon)."]}